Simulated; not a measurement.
{"formula": "Hf3Ti4TaN8", "space_group": "R-3m", "property": "relaxed structure and formation energy", "method": {"name": "r²SCAN", "program": "dft", "known_error": "On compounds other than oxides and halides in our tests, it missed measured formation enthalpies by 0.06 eV per atom and volumes by 1.6% on average. Its competing phases and elements may have used any of our builds. Put on one zero, their energies agreed within 0.13 meV per atom in nine of ten, but about one magnetic run in fifty ended in another state."}, "notes": ["A learned potential took the relaxation's first steps, and DFT finished it. No distortion of lower symmetry was looked for, except any that an order of spins or orbitals brings, so the crystal may be unstable against one.", "The values with spin–orbit coupling rest on a further run, with no atom moved. All the others leave it out.", "The hull is built from a list of measured and predicted phases of these elements, in the same method. Most of those were relaxed by a learned potential and then loosely by DFT, which in a few left the potential's cell as it was.", "In our tests the cohesive energies of 22 transition metals missed by 0.4 eV per atom on average, and a compound carries its elements' errors in proportion.", "The states at the Fermi level are averaged over about 0.1 eV.", "A label such as Ti1 counts that element's sites, in the structure's order.", "The formation energy is relative to hcp Hf, ω-Ti (lower in r²SCAN than its usual form), bcc Ta and N₂ molecules.", "Our list of phases has no other structure of this formula, so none was compared."], "structure": {"cell": {"a": 6.201, "c": 15.083}, "sites": [["Hf", "9d", 0.5, 0, 0.5], ["Ti", "3a", 0, 0, 0], ["Ti", "9e", 0.5, 0, 0], ["Ta", "3b", 0, 0, 0.5], ["N", "6c", 0, 0, 0.2529], ["N", "18h", 0.1653, 0.8347, 0.586]], "relaxed_in": "r²SCAN", "before_relaxation": {"source": "a calculated one from the Alexandria database", "space_group": "R-3m", "cell": {"a": 6.233, "c": 15.119}, "sites": [["Hf", "9d", 0.5, 0, 0.5], ["Ti", "3a", 0, 0, 0], ["Ti", "9e", 0.5, 0, 0], ["Ta", "3b", 0, 0, 0.5], ["N", "6c", 0, 0, 0.2524], ["N", "18h", 0.1657, 0.8343, 0.5857]]}}, "values": {"formation_energy_eV_per_atom": -1.789, "energy_above_hull_meV_per_atom": 72, "cohesive_energy_eV_per_atom": 7.04, "band_gap_eV": 0.0, "states_at_fermi_level_per_eV_per_atom": 0.39, "unenhanced_sommerfeld_coefficient_mJ_per_K2_per_mol_of_atoms": 0.92, "density_g_per_cm3": 10.12, "volume_Å3_per_atom": 10.46, "magnetic_order": "none", "formation_energy_with_spin_orbit_eV_per_atom": -1.786, "band_gap_with_spin_orbit_eV": 0.0, "states_at_fermi_level_with_spin_orbit_per_eV_per_atom": 0.39, "dimensions_of_bonding": 3, "is_polar": false, "nearest_neighbours_Å": {"Ti–N": 2.16, "Ta–N": 2.2, "Hf–N": 2.21}, "neighbours": {"Hf": "6 N (2 at 2.21 and 4 at 2.22 Å), 6 Ti at 3.09 Å, 4 Hf at 3.10 Å and 2 Ta at 3.10 Å [HfN₆ octahedron]", "Ti1": "6 N at 2.18 Å, 6 Hf at 3.09 Å and 6 Ti at 3.10 Å [TiN₆ octahedron]", "Ti2": "6 N at 2.16 Å, 4 Hf at 3.09 Å, 2 Ta at 3.09 Å and 6 Ti at 3.10 Å [TiN₆ octahedron]", "Ta": "6 N at 2.20 Å, 6 Ti at 3.09 Å and 6 Hf at 3.10 Å [TaN₆ octahedron]", "N1": "3 Ti at 2.16 Å and 3 Hf at 2.21 Å", "N2": "3 Ti (2 at 2.16 and 1 at 2.18 Å), 1 Ta at 2.20 Å and 2 Hf at 2.22 Å"}, "lowest_mixture_of_other_formulas": [{"formula": "TiN", "space_group": "Fm-3m", "share_of_atoms": 0.5, "formation_energy_eV_per_atom": -1.943, "structure_is_from": "the Materials Project"}, {"formula": "HfN", "space_group": "P6_3/mmc", "share_of_atoms": 0.375, "formation_energy_eV_per_atom": -1.918, "structure_is_from": "OQMD"}, {"formula": "TaN", "space_group": "P-62m", "share_of_atoms": 0.125, "formation_energy_eV_per_atom": -1.359, "structure_is_from": "the Materials Project"}], "energy_above_that_mixture_meV_per_atom": 72}, "notes_on_the_results": {"notes": ["Through its 6 N, Hf shares edges with 4 Hf, 6 Ti and 2 Ta, and corners with 6 Ti. Through its 6 N, Ti1 shares edges with 6 Hf and 6 Ti, and corners with 6 Ta. Through its 6 N, Ti2 shares edges with 4 Hf, 6 Ti and 2 Ta, and corners with 6 Hf. Through its 6 N, Ta shares edges with 6 Hf and 6 Ti, and corners with 6 Ti.", "The HfN in the mixture lies 39 meV per atom below a measured form, which is in space group Fm-3m (COD 1539063).", "No lower state came from starting with parallel or opposed spins."]}, "run_times": {"relaxation_and_ground_state": ["The learned potential PET-MAD, first guess at the structure, which DFT may not use (16 atoms): 11 s on 4 vCPUs (Intel Xeon).", "r²SCAN single point, 6 runs (16 atoms): from 10 s (6×6×6 k-mesh, light settings) to 15 s (6×6×6 k-mesh, spin-polarised, light settings) on 4 vCPUs (AMD EPYC), summing to 77 s.", "r²SCAN single point, 5 runs: from 11 s (16 atoms, 6×6×6 k-mesh, spin-polarised, light settings) to 29 s (32 atoms, 108 k-points, spin-polarised, light settings) on 16 vCPUs, summing to 79 s.", "r²SCAN relaxation (16 atoms, 6×6×6 k-mesh, 7 steps): 10 s on 16 vCPUs (AMD EPYC).", "r²SCAN single point with band energies (16 atoms, 7×7×7 k-mesh, bands at 162 k-points): 24 s on 16 vCPUs (AMD EPYC).", "r²SCAN single point with density of states (16 atoms, 5×5×5 k-mesh, 10×10×10 k-mesh for the density of states): 11 s on 16 vCPUs (AMD EPYC).", "r²SCAN+SOC single point with density of states (16 atoms, 5×5×5 k-mesh, 10×10×10 k-mesh for the density of states): 24 s on 16 vCPUs (AMD EPYC).", "Together these used 45 vCPU-minutes."]}}